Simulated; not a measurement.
{"formula": "Li3Ba2MgBi4", "space_group": "P-4m2", "property": "electric field gradients and quadrupole couplings", "method": {"name": "r²SCAN+rVV10", "program": "dft", "known_error": "In our tests on 74 crystals, 83 quadrupole couplings of various elements lay typically 10% from the measured ones, and within 25% four times in five, though small ones can be far off."}, "notes": ["The gradients are for atoms at rest. Vzz is the tensor's principal value of largest size. A coupling is the size of eQVzz/h, for the isotope's tabulated quadrupole moment Q (Stone, IAEA, INDC(NDS)-0833, 2021, and for Bi arXiv:2503.19488). A site's number counts its element's sites in the structure's order. The gradients are calculated with harder PAW data than usual, which can change the gradients at elements other than Bi by about a tenth.", "Spin–orbit coupling is left out, which can move the gradients at and beside Bi. In our tests it moved some heavy elements' by next to nothing, and Bi's in Bi₂Se₃ by over half."], "caution": "Some of these results are doubtful; see the notes after them.", "values": {"sites": {"Li1": {"Vzz_1e21_V_per_m2": -0.01}, "Li2": {"Vzz_1e21_V_per_m2": -0.05, "asymmetry": 0.17, "isotope": "7Li", "quadrupole_coupling_size_MHz": 0.051, "highest_NQR_line_MHz": 0.026}, "Ba": {"Vzz_1e21_V_per_m2": 2.81, "asymmetry": 0.51, "isotope": "137Ba", "quadrupole_coupling_size_MHz": 16.0, "highest_NQR_line_MHz": 8.36}, "Mg": {"Vzz_1e21_V_per_m2": 0.15, "asymmetry": 0.0, "isotope": "25Mg", "quadrupole_coupling_size_MHz": 0.713, "highest_NQR_line_MHz": 0.214}, "Bi1": {"Vzz_1e21_V_per_m2": -79.3, "asymmetry": 0.0, "Vzz_axis": "along c", "isotope": "209Bi", "quadrupole_coupling_size_MHz": 810, "highest_NQR_line_MHz": 135}, "Bi2": {"Vzz_1e21_V_per_m2": -82.3, "asymmetry": 0.0, "Vzz_axis": "along c", "isotope": "209Bi", "quadrupole_coupling_size_MHz": 840, "highest_NQR_line_MHz": 140}, "Bi3": {"Vzz_1e21_V_per_m2": -15.5, "asymmetry": 0.79, "Vzz_axis": "at right angles to c", "isotope": "209Bi", "quadrupole_coupling_size_MHz": 158, "highest_NQR_line_MHz": 25.0}}}, "structure": {"cell": {"a": 4.884, "c": 11.929}, "sites": [["Li", "1a", 0, 0, 0], ["Li", "2g", 0, 0.5, 0.3707], ["Ba", "2g", 0, 0.5, 0.7432], ["Mg", "1b", 0.5, 0.5, 0], ["Bi", "1c", 0.5, 0.5, 0.5], ["Bi", "1d", 0, 0, 0.5], ["Bi", "2g", 0, 0.5, 0.1387]], "relaxed_in": "r²SCAN+rVV10", "starting_structure": "a calculated one from the Alexandria database"}, "ground_state": {"method": "r²SCAN+rVV10", "program": "dft", "energy_above_hull_meV_per_atom": 0, "magnetic_order": "none"}, "notes_on_the_results": {"notes": ["By Löwdin's projections, Bi1's p orbital along the axis of Vzz holds 1.49 electrons, and the two across it 1.12 each on average; Bi2's p orbital along the axis of Vzz holds 1.50 electrons, and the two across it 1.12 each on average; Bi3's p orbital along the axis of Vzz holds 1.50 electrons, and the two across it 1.49 each on average. These counts move charge from anions to cations, so they compare only between sites with like neighbours, and to about 0.03 electron. In our tests such counts followed large changes of a gradient, but not always those of about 10%.", "At Li1, Li2, Ba and Mg, a coarser mesh of k-points may change the gradient by up to a quarter, or by 0.04 × 10²¹ V/m² where it is small.", "At Li1 the asymmetry comes out as 0.00, and 7Li's coupling and highest NQR line as 0.005 and 0.0025 MHz. Only Vzz is given as a value, and it shows only that the gradient is near zero, since in a metal so small a one may be mostly the k-mesh's noise."]}, "run_times": {"this_property": ["r²SCAN+rVV10 single point with electric field gradients, 2 runs (10 atoms, 800 eV cutoff): 66 s (648 k-points) and 89 s (1,440 k-points) on 16 vCPUs (Intel Xeon).", "r²SCAN+rVV10 single point (10 atoms, 294 k-points): 55 s on 4 vCPUs (Intel Xeon).", "Together these used 45 vCPU-minutes."]}}